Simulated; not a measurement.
{"formula": "KGaS2", "space_group": "C2/c", "property": "large polarons", "method": {"name": "r²SCAN, by Fröhlich's model and Feynman's solution of it, from the band masses, the Born charges and the vibrations at Γ", "program": "dft", "known_error": "In our tests on six simple semiconductors and halides, the electrons' coupling lay within 20% of the value that follows from measurements in five (listed by Devreese, arXiv:cond-mat/0004497) and was half of it in CuCl (whose measured phonon we took from memory), and holes, edges of d or f bands and compounds of Pb, Bi or Po weren't tested."}, "notes": ["Masses are in electron masses, at the polar phonons' energy from each band edge, and α is the Fröhlich coupling. The model leaves out short-range forces, which can trap a carrier whatever its α.", "The remaining notes are on the crystal's structure and ground state.", "The gap in r²SCAN is typically 20 to 30% too narrow, by our tests."], "caution": "Some of these results are doubtful; see the notes after them.", "values": {"electron_frohlich_coupling": null, "electron_polaron_binding_meV": null, "electron_polaron_mass_m_e": null, "hole_frohlich_coupling": null, "hole_polaron_binding_meV": null, "hole_polaron_mass_m_e": null, "mean_longitudinal_polar_phonon_meV": null}, "structure": {"cell": {"a": 10.455, "b": 10.455, "c": 14.838, "beta": 100.17}, "sites": [["K", "8f", 0.0358, 0.1875, 0.3899], ["K", "8f", 0.2152, 0.4383, 0.1107], ["Ga", "8f", 0.1018, 0.189, 0.6632], ["Ga", "8f", 0.1451, 0.4359, 0.8372], ["S", "4e", 0, 0.4328, 0.25], ["S", "4e", 0, 0.9425, 0.25], ["S", "8f", 0.045, 0.3125, 0.932], ["S", "8f", 0.2055, 0.0628, 0.5715], ["S", "8f", 0.2451, 0.1878, 0.2495]], "relaxed_in": "r²SCAN", "starting_structure": "a calculated one from the Materials Project"}, "ground_state": {"method": "r²SCAN", "program": "dft", "energy_above_hull_meV_per_atom": 0, "magnetic_order": "none"}, "notes_on_the_results": {"notes": ["A polar vibration is so soft that the coupling depends on small errors in the forces. The lowest polar one lies at 36 cm⁻¹, and its kinetic energy is 53% S and 37% K. Adding (2.5 meV)² to the square of each vibration's energy changes the coupling by more than our limit of 8%.", "ε∞ is 4.00 and ε₀ is 12.6, and 1/ε∞ − 1/ε₀, as a mean over directions, is 0.166. The longitudinal polar modes that screen most lie between 6 and 49 meV. One mean stands for them only roughly. Of all this, only ε∞ counts as a value.", "Electrons, at Γ: the conductivity mass is 0.32, and α uses ⟨√m⟩² = 0.32. Summed over the polar modes, α is 2.77, and with a mean phonon of 19 meV the length √(ħ/2mω) is 25.1 Å. The polaron is bound by 53.8 meV, and its mass is 0.58. None of these numbers for the electrons counts as a value, since they rest on that soft vibration.", "Holes, at Γ: the conductivity mass is 1.6, and α uses ⟨√m⟩² = 2.1, over 2 bands. Summed over the polar modes, α is 6.74, and with a mean phonon of 19 meV the length √(ħ/2mω) is 9.7 Å. The polaron is bound by 149 meV, and its mass is 130. With the band's anisotropy, the coupling is taken to add to the polaron's mass as α = 9.44 would in a round band. The bands' mixing, which is left out, would make the polaron heavier. By direction and band, the masses run from about 0.81 to 23 or more, so one mass stands for them only roughly. The polaron's binding and mass are unsure, since so strongly coupled a carrier may well trap itself and hop, which a large polaron's model doesn't describe. None of these numbers for the holes counts as a value, since they rest on that soft vibration.", "The remaining notes are on the crystal's structure and ground state.", "Learned potentials relaxed some other structures of this formula and put them higher, and DFT didn't calculate them, so one may still be lower."]}, "run_times": {"this_property": ["r²SCAN DFPT Γ-point phonons, permittivity and Born charges with their ground state (32 atoms, 16 k-points, further k-points of its own for the field's response): 78 s on 16 vCPUs (AMD EPYC).", "r²SCAN single point with band energies (32 atoms, 16 k-points, bands at 105 k-points): 37 s on 16 vCPUs (AMD EPYC).", "Together these used 31 vCPU-minutes."]}}